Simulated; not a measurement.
{"formula": "La3Tl5", "space_group": "Cmcm", "property": "relaxed structure and formation energy", "method": {"name": "r²SCAN", "program": "our DFT code", "known_error": "On alloys and other crystals with few anions or none in our tests, it missed measured formation enthalpies by 0.05 eV per atom and volumes by 1.5% on average. Its competing phases and elements may have used one too. Put on one zero, their energies agreed within 0.13 meV per atom in nine of ten, but about one magnetic run in fifty ended in another state."}, "notes": ["A learned potential took the relaxation's first steps, and DFT finished it. No distortion of lower symmetry was looked for, except any that an order of spins or orbitals brings, so the crystal may be unstable against one.", "The values with spin–orbit coupling rest on a further run, with no atom moved. All the others leave it out. In our tests on six compounds, our DFT code and VASP differed by 0.01 eV per atom on average in the coupling's effect on the formation energy.", "The hull is built from a list of measured and predicted phases of these elements, in the same method. Most of those were relaxed by a learned potential and then loosely by DFT, which in a few left the potential's cell as it was.", "Without spin–orbit coupling, which lowers free atoms of Tl, Pb, Bi and Po, the cohesive energy is too high.", "The states at the Fermi level are averaged over about 0.1 eV.", "A label such as La1 counts that element's sites, in the structure's order.", "The formation energy is relative to double hcp La and hcp Tl.", "Our list of phases has no other structure of this formula, so none was compared."], "structure": {"cell": {"a": 10.523, "b": 8.514, "c": 10.778}, "sites": [["La", "4c", 0, 0.1308, 0.25], ["La", "8e", 0.2965, 0, 0], ["Tl", "4c", 0, 0.512, 0.25], ["Tl", "8f", 0, 0.1942, 0.5476], ["Tl", "8g", 0.2132, 0.79, 0.25]], "relaxed_in": "r²SCAN", "before_relaxation": {"source": "a calculated one from the Materials Project", "space_group": "Cmcm", "cell": {"a": 10.824, "b": 8.624, "c": 10.564}, "sites": [["La", "4c", 0, 0.1363, 0.25], ["La", "8e", 0.2982, 0, 0], ["Tl", "4c", 0, 0.5052, 0.25], ["Tl", "8f", 0, 0.1948, 0.5551], ["Tl", "8g", 0.2218, 0.7841, 0.25]]}}, "values": {"formation_energy_eV_per_atom": -0.544, "energy_above_hull_meV_per_atom": 0, "cohesive_energy_eV_per_atom": 3.32, "band_gap_eV": 0.0, "states_at_fermi_level_per_eV_per_atom": 0.6, "unenhanced_sommerfeld_coefficient_mJ_per_K2_per_mol_of_atoms": 1.41, "density_g_per_cm3": 9.9, "volume_Å3_per_atom": 30.17, "magnetic_order": "none", "formation_energy_with_spin_orbit_eV_per_atom": -0.604, "band_gap_with_spin_orbit_eV": 0.0, "states_at_fermi_level_with_spin_orbit_per_eV_per_atom": 0.64, "dimensions_of_bonding": 3, "is_polar": false, "nearest_neighbours_Å": {"Tl–Tl": 3.13, "La–Tl": 3.25}, "neighbours": {"La1": "9 Tl at 3.25 to 3.67 Å", "La2": "10 Tl at 3.35 to 3.66 Å", "Tl1": "5 La (1 at 3.25 and 4 at 3.44 Å) and 6 Tl (2 at 3.26, 2 at 3.32 and 2 at 3.56 Å)", "Tl2": "4 Tl (2 at 3.13, 1 at 3.32 and 1 at 3.46 Å) and 6 La at 3.25 to 3.57 Å", "Tl3": "4 Tl (2 at 3.13, 1 at 3.26 and 1 at 3.56 Å) and 6 La at 3.31 to 3.67 Å"}, "lowest_mixture_of_other_formulas": [{"formula": "La3Tl4", "space_group": "R-3", "share_of_atoms": 0.7, "formation_energy_eV_per_atom": -0.533, "structure_is_from": "Alexandria"}, {"formula": "LaTl3", "space_group": "Pm-3m", "share_of_atoms": 0.3, "formation_energy_eV_per_atom": -0.429, "structure_is_from": "the Materials Project"}], "energy_above_that_mixture_meV_per_atom": -42}, "notes_on_the_results": {"notes": ["The relaxed crystal is itself among the listed phases, one from the Materials Project, and the Materials Project or the COD lists a sample in its space group.", "No lower state came from starting with parallel or opposed spins."]}, "run_times": {"relaxation_and_ground_state": ["Our DFT code, r²SCAN single point, 2 runs (16 atoms): 20 s (72 k-points, light settings) and 43 s (32 k-points, spin-polarised) on 4 vCPUs (AMD EPYC).", "Our DFT code, r²SCAN single point, 9 runs: from 13 s to 44 s (both of those: 16 atoms, 72 k-points, spin-polarised, light settings) on 16 vCPUs (AMD EPYC), summing to 3.2 min.", "Our DFT code, r²SCAN relaxation (16 atoms, 96 k-points, 5 steps): 24 s on 16 vCPUs (AMD EPYC).", "Our DFT code, r²SCAN single point with band energies (16 atoms, 96 k-points, bands at 109 k-points): 26 s on 16 vCPUs (AMD EPYC).", "Our DFT code, r²SCAN single point with density of states (16 atoms, 63 k-points, 504-point k-mesh for the density of states): 22 s on 16 vCPUs (AMD EPYC).", "Our DFT code, r²SCAN+SOC single point with density of states (16 atoms, 63 k-points, 504-point k-mesh for the density of states): 2.3 min on 16 vCPUs (AMD EPYC).", "Together these used 1.9 vCPU-hours."]}}